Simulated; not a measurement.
{"formula": "BaCo2(PO4)2", "space_group": "R-3", "property": "magnetic ground state among collinear orders", "method": {"name": "r²SCAN+U (U = 2.3 eV on Co)", "program": "dft", "known_error": "On oxides and halides with a U in our tests, it told rightly whether a magnet has a net moment or is an antiferromagnet in 158 of 184, missed measured ordered moments by 0.3 μB on average, and gave an order to 10 of 11 that really have none."}, "notes": ["The moments are spins alone, and a site's is that within a sphere whose radius is about 0.4 of its atom's shortest bond.", "A label such as O2 counts that element's sites, in the structure's order.", "In our tests on oxides, the gap in r²SCAN with a U missed measured ones by 0.5 eV on average, and was about as often too wide as too narrow."], "caution": "Some of these results are doubtful; see the notes after them.", "structure": {"cell": {"a": 4.86, "c": 23.265}, "sites": [["Ba", "3a", 0, 0, 0], ["Co", "6c", 0, 0, 0.1703], ["P", "6c", 0, 0, 0.4256], ["O", "6c", 0, 0, 0.3605], ["O", "18f", 0.0116, 0.309, 0.5526]], "relaxed_in": "r²SCAN+U (U = 2.3 eV on Co)", "starting_structure": "a measured one from the Crystallography Open Database"}, "values": {"magnetic_order": "ferromagnetic", "kind_of_order_is_decided_in_this_method": false, "net_moment_μB_per_formula_unit": 6.0, "magnetisation_T": 0.44, "site_moments_μB": {"Co": 2.63, "O2": 0.06}, "list_of_orders": [{"order": "parallel spins", "energy_meV_per_magnetic_atom": 0}, {"order": "spins opposed in none of the Co–Co pairs at 2.81 Å, none at 5.61 Å and all at 7.92 Å", "energy_meV_per_magnetic_atom": 0.0}, {"order": "spins opposed in 1/3 of the Co–Co pairs at 2.81 Å, all at 5.61 Å and all at 7.92 Å", "energy_meV_per_magnetic_atom": 0.4}, {"order": "spins opposed in 1/3 of the Co–Co pairs at 2.81 Å, all at 5.61 Å and none at 7.92 Å", "energy_meV_per_magnetic_atom": 0.5}, {"order": "spins opposed in all of the Co–Co pairs at 2.81 Å, all at 5.61 Å and all at 7.92 Å", "energy_meV_per_magnetic_atom": 8.5}]}, "ground_state": {"method": "r²SCAN+U", "program": "dft", "energy_above_hull_meV_per_atom": 0}, "notes_on_the_results": {"notes": ["By their coarse meshes of k-points, the list's energies can be several meV off.", "The magnetic order is undecided, since the lowest states are too close to rank with confidence. One of them has opposed spins and no net moment, and the values are for another.", "This is the lowest state found from ten collinear starts. The list's distances and energies, per Co, are from rougher runs with fewer k-points, on the structure relaxed from parallel spins. With the full k-points, and relaxed only where that promised a gain, the best other state lies within 0.1 meV per Co of it. In the rougher runs, an opposed order at +0.4 meV per Co has a gap in r²SCAN+U that is 0.27 eV wider than parallel spins'. The list leaves out further states, from +1.7 up.", "The electrons with a U may settle in several states, and this is the lowest that a search found in this cell. A run that starts from free atoms' orbitals, with high parallel spins, ends instead in another insulating state. Before DFT's relaxation, which may have begun from a structure that a learned potential had relaxed, that lies 109 meV per atom above the lowest state that a search of the orbitals finds."]}}